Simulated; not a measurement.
{"formula": "Pu2C3", "space_group": "I-43d", "property": "a calculation that gave no result", "of": {"calculation": "a slab", "settings": {"faces": 3, "most_electrons": 2100, "hybrid_electrons": 1200, "states": true, "thickness": 12, "hybrid": false}, "face": "(1 1 0)", "cut": "2 of 2"}, "method": {"name": "a slab, for the crystal as relaxed in r²SCAN", "program": "dft"}, "notes": ["The remaining notes are on the crystal's structure and ground state.", "A partly filled 5f shell has several states in r²SCAN, and a calculation can end in one that is up to 0.1 eV per atom above the lowest, with another gap and another ranking of the magnetic orders. In our tests, r²SCAN's volumes for metals with moments on plutonium ran from 6% too small to 10% too large.", "The ground state's moments on plutonium are the spins alone, without the orbital moments that spin–orbit coupling brings. The real moments on plutonium, and their order, may be quite different, and in many such metals they vanish.", "DFT can miss strong correlation in the 5f bands of plutonium, so the real states at the Fermi level may be quite different.", "r²SCAN can give a metal moments that are too large, or that the real one lacks, and can choose the wrong order."], "caution": "The crystal's structure or ground state is in some doubt; see the notes after the results.", "structure": {"cell": {"a": 8.29}, "sites": [["Pu", "16c", 0.0519, 0.0519, 0.0519], ["C", "24d", 0.2937, 0, 0.25]], "relaxed_in": "r²SCAN", "starting_structure": "a measured one from the Crystallography Open Database"}, "ground_state": {"method": "r²SCAN", "program": "dft", "energy_above_hull_meV_per_atom": 0, "magnetic_order": "antiferromagnetic"}, "notes_on_the_results": {"notes": ["The slab of (1 1 0) gave no values. A run needed more time or memory than it was given.", "The remaining notes are on the crystal's structure and ground state.", "Its volume ends 6% larger than in the measured structure from which it began, which is beyond the usual error."]}, "run_times": {"this_calculation": ["The learned potential PET-OMat, first guess at the structure, which DFT may not use (20 atoms): 16 s on 4 vCPUs (AMD EPYC).", "The learned potential PET-OMat, screening and relaxations of candidate slabs, 4 runs: from 2.4 min (at most 96 atoms, 1 face) to 7.6 min (at most 96 atoms, 4 faces) on 16 vCPUs (AMD EPYC), summing to 18 min.", "r²SCAN relaxation in a fixed cell, with its SCF unconverged, 3 runs (spin-polarised, cell with vacuum): from 25 min (40 atoms, 36 k-points) to 3.2 h (80 atoms, 18 k-points) on 16 vCPUs (AMD EPYC), summing to 5.2 h.", "r²SCAN relaxation in a fixed cell, with its SCF unconverged, 4 runs (80 atoms, 24 k-points, spin-polarised, cell with vacuum): 45 to 91 min each on 32 vCPUs, summing to 4.4 h.", "r²SCAN relaxation in a fixed cell, unfinished (40 atoms, 36 k-points, spin-polarised, cell with vacuum): 5.0 h on 32 vCPUs (AMD EPYC).", "r²SCAN relaxation in a fixed cell, out of memory, 3 runs (80 atoms, spin-polarised, cell with vacuum): from 3 s (18 k-points) to 3 s (24 k-points) on 32 vCPUs (AMD EPYC), summing to 9 s.", "r²SCAN relaxation in a fixed cell, 2 runs (60 atoms, 25 k-points, spin-polarised, cell with vacuum): 89 min (6 steps) and 3.2 h (11 steps) on 16 vCPUs (AMD EPYC).", "r²SCAN single point, 2 runs (60 atoms, 49 k-points, spin-polarised, cell with vacuum): 43 to 84 min each on 32 vCPUs.", "r²SCAN single point (20 atoms, 784 k-points, spin-polarised): 18 min on 16 vCPUs (AMD EPYC).", "r²SCAN single point, with its SCF unconverged (60 atoms, 49 k-points, spin-polarised, cell with vacuum): 67 min on 16 vCPUs (AMD EPYC).", "Together these used 553 vCPU-hours."]}}